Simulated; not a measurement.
{"formula": "Mn2FeRuN4", "space_group": "P1", "property": "band gap", "method": {"name": "HSE06, without phonons or spin–orbit coupling", "program": "dft", "known_error": "In our tests HSE06 left no gap in two magnets that are measured to have one of about 1 eV or more."}, "notes": ["The calculation keeps the crystal's symmetry, so it could miss a gap that needs orbitals or charges to order, or atoms to pair.", "Spin–orbit coupling, which is left out, can open a gap in a partly filled 4d or 5d shell.", "The remaining notes are on the crystal's structure and ground state.", "r²SCAN can give a metal moments that are too large, or that the real one lacks, and can choose the wrong order."], "caution": "The crystal's structure or ground state is in some doubt; see the notes after the results.", "values": {"band_gap_eV": 0.0}, "structure": {"cell": {"a": 4.398, "b": 4.461, "c": 5.403, "alpha": 113.95, "beta": 113.52, "gamma": 90.21}, "sites": [["Mn", "1a", 0, 0, 0], ["Mn", "1a", 0.247, 0.728, 0.505], ["Fe", "1a", 0.4506, 0.4796, 0.9968], ["Ru", "1a", 0.7138, 0.2628, 0.4958], ["N", "1a", 0.096, 0.1021, 0.7243], ["N", "1a", 0.3555, 0.8651, 0.2527], ["N", "1a", 0.6181, 0.6306, 0.7828], ["N", "1a", 0.8512, 0.3673, 0.2407]], "relaxed_in": "r²SCAN", "starting_structure": "a calculated one from the Open Quantum Materials Database"}, "ground_state": {"method": "r²SCAN", "program": "dft", "energy_above_hull_meV_per_atom": 166, "band_gap_eV": 0.0, "magnetic_order": "antiferromagnetic"}, "notes_on_the_results": {"notes": ["The remaining notes are on the crystal's structure and ground state.", "The crystal's relaxation began in space group I-4 with 8 atoms in the primitive cell, and didn't keep that symmetry.", "Against the structure on which the magnetic orders were first compared, the lowest one's relaxation strains the crystal by up to 2.1% and shifts atoms by up to 0.15 Å."]}, "run_times": {"this_property": ["HSE06 single point with band energies, 2 runs (16 atoms, 90 k-points, bands at 15 k-points, spin-polarised): 1.7 to 1.9 min each on 16 vCPUs (AMD EPYC).", "PBEsol+U single point, 2 runs (16 atoms, 18 k-points, spin-polarised): 7 to 10 s each on 4 vCPUs.", "PBEsol+U search for the lowest filling of the orbitals (16 atoms, 18 k-points, spin-polarised, light settings): 43 s on 4 vCPUs (AMD EPYC).", "Together these used 62 vCPU-minutes."]}}